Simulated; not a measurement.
{"formula": "CrRu2", "space_group": "C2/m", "property": "orbital make-up of the electronic states", "method": {"name": "r²SCAN, with Löwdin's projections of the states", "program": "our DFT code", "known_error": "In our tests on 61 crystals, our DFT code and VASP agreed within 0.05 eV on a centre and 1 point on a share nine times in ten, but another choice of orbitals often changes a share by 10 to 60% of itself, and typically moves a centre by 0.1 eV, or by 0.3 for an early metal's d and 0.7 for a metal's p."}, "notes": ["Our DFT code projects the states on free atoms' orbitals, made orthogonal by Löwdin's method, and our own script averages over energy, so counts and shares are approximate.", "A shell's centre is the mean energy of the middle 80% of its filled states, over all its element's atoms, and its marks are the means around their 10% and 90% points. Its count includes its share of the bonds, so a formally empty shell has one too.", "Energies are from the Fermi level, and states are counted down to −12 eV, or −17 for Cr 3d. A shell may have gaps between its marks, so its centre is a mean and needn't be a level. Weight in a distant band can pull a mark far out, and the centre too.", "Densities of states are of both spins, and are converged to about 5%, except beside narrow peaks and in dips. Those at the Fermi level are averaged over about 0.1 eV, so beside a steep edge they take in its tail.", "The rest of the states lies in shells that aren't named, such as most elements' outer s, or in no orbital, as between the atoms. Most metals' empty p shells aren't projected on, so their neighbours' counts and shares take in part of that weight.", "The remaining notes are on the crystal's structure and ground state.", "r²SCAN puts the magnetic metals Cr, Fe and Co too low in energy beside many of their compounds, so one that has been made can seem unstable, most of all where that element is among its competing phases.", "r²SCAN can give a metal moments that are too large, or that the real one lacks, and can choose the wrong order."], "caution": "The crystal's structure or ground state is in some doubt; see the notes after the results.", "values": {"filled_shells": {"Cr 3d": {"electrons_per_atom": 4.9, "centre_eV": -2.12, "lower_mark_eV": -4.5, "upper_mark_eV": -0.5}, "Ru 4d": {"electrons_per_atom": 7.2, "centre_eV": -3.0, "lower_mark_eV": -5.3, "upper_mark_eV": -0.8}}, "states_at_the_fermi_level_per_eV_per_atom": 0.76, "mean_states_per_eV_per_atom_in_ranges_from_the_fermi_level": {"−1.5 to 0 eV": 1.25, "−0.3 to 0 eV": 0.88, "0 to 0.3 eV": 0.77, "0 to 1.5 eV": 0.92}, "shares_at_the_fermi_level_percent": {"Ru 4d": 57, "Cr 3d": 32, "the rest": 11}, "states_at_the_fermi_level_per_eV_per_atom_of_its_element": {"Cr 3d": 0.74, "Ru 4d": 0.65}}, "structure": {"cell": {"a": 9.691, "b": 2.69, "c": 6.338, "beta": 103.94}, "sites": [["Cr", "4i", 0.0299, 0, 0.3065], ["Ru", "4i", 0.3023, 0, 0.36], ["Ru", "4i", 0.3605, 0, 0.972]], "relaxed_in": "r²SCAN", "starting_structure": "a calculated one from the Alexandria database"}, "ground_state": {"method": "r²SCAN", "program": "our DFT code", "energy_above_hull_meV_per_atom": 77, "magnetic_order": "antiferromagnetic"}, "notes_on_the_results": {"notes": ["Within 1.5 eV of the Fermi level the density of states, per eV and atom and averaged over about 0.1 eV, is highest (1.54) at −1.10 eV. Within 1.5 eV of the Fermi level it is lowest (0.74) at +0.10 eV.", "The remaining notes are on the crystal's structure and ground state.", "In its magnetic order, a distortion shifts atoms by up to 0.03 Å, which is averaged out in the structure that is given."]}, "run_times": {"this_property": ["Our DFT code, r²SCAN single point with density of states (12 atoms, 336 k-points, 2,002-point k-mesh for the density of states, spin-polarised): 2.7 min on 16 vCPUs (AMD EPYC)."]}}